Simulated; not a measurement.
{"formula": "BeZnGe2As4", "space_group": "I-42m", "property": "effective masses", "method": {"name": "r²SCAN without spin–orbit coupling or phonons, as the bare bands' conductivity masses, averaged over each edge's carriers at 300 K", "program": "The DFT code and BoltzTraP2 26.3.1", "known_error": "Our tests don't cover masses that fail their checks, or that are from a gap under 0.1 eV."}, "notes": ["Carrier masses, by BoltzTraP2 on the DFT code's bands in r²SCAN without spin–orbit coupling, whose gap is 0.09 eV. They are averaged over the carriers in all of a band edge's valleys at 300 K, with one relaxation time. Below, k is in the reciprocal axes of the conventional cell. The figures in these notes are only a guide, and aren't given as values."], "caution": "Some of these results are doubtful; see the notes after them.", "values": {"electron_mass_mₑ": null, "hole_mass_mₑ": null}, "structure": {"cell": {"a": 5.537, "c": 10.988}, "sites": [["Be", "2a", 0, 0, 0], ["Zn", "2b", 0, 0, 0.5], ["Ge", "4d", 0, 0.5, 0.25], ["As", "8i", 0.2367, 0.2367, 0.1157]], "relaxed_in": "r²SCAN", "starting_structure": "a calculated one from the Alexandria database"}, "ground_state": {"method": "r²SCAN", "program": "dft", "energy_above_hull_meV_per_atom": 15, "magnetic_order": "none"}, "notes_on_the_results": {"notes": ["Electrons, whose edge lies at the zone-boundary point k = (0.5, 0.5, 0): 0.13 mₑ in the ab plane and 0.15 along c, with a harmonic mean of 0.13. Their density-of-states mass, with all bands and valleys, is 0.21 mₑ. At the edge's own wavevector, the next band lies 1.76 eV higher. Among the states within 0.1 eV of the edge, that vertical distance falls to about 1.63 eV.", "Holes, whose edge lies at Γ: 0.27 mₑ in the ab plane and 0.33 along c, with a harmonic mean of 0.29. Their density-of-states mass, with all bands and valleys, is 0.69 mₑ. Two bands meet at the edge.", "With a gap under 0.1 eV the masses are unsure, since a slight error in the levels could close it, or change a light mass greatly.", "The remaining notes are on the crystal's structure and ground state.", "In r²SCAN, a gap as narrow as this crystal's is often half the real one, or less."]}, "run_times": {"this_property": ["r²SCAN single point with band energies (8 atoms, 245 k-points, bands at 46 k-points): 20 s on 4 vCPUs (AMD EPYC).", "r²SCAN single point with band energies, 5 runs (8 atoms, 245 k-points): from 13 s (bands at 185 k-points) to 20 s (bands at 320 k-points) on 16 vCPUs (AMD EPYC), summing to 84 s.", "BoltzTraP2, band interpolation and Boltzmann transport (8 atoms, 4 bands, 702 irreducible k-points): 33 s on 4 vCPUs (AMD EPYC).", "Together these used 26 vCPU-minutes."]}}